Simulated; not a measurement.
{"series": "Loss of CO from Mo(CO)4Z (Z neutral) as a neutral molecule, in the gas", "what_changes": "the ligand Z, which stays", "about": "These values are gathered from the members' own records, and the series may have further members that aren't given here. A pair of members is compared in the methods that have both. The methods disagree on it if two put it in opposite orders, each by more than any stated margin, and it's otherwise too close to tell if one is within that margin. Signs are counted likewise. A percentage is null where the mean size is within the margin. Agreement between methods doesn't show that they're right.", "quantities": [{"quantity": "the reaction's enthalpy at 298 K, in kJ/mol", "methods_and_checks": ["Single points, in Gaussian bases, on PBE0-D3(BJ) structures, with shared vibrational and spin–orbit terms. CCSD(T) is in a triple-zeta basis, with MP2's correction to quadruple zeta. A member may never have been made. The check that follows covers only the members that are marked as within it. On 25 measured binding enthalpies of neutral ligands (mostly CO on transition metals, and amines and ethers on group 13), ωB97M-V is off by a mean of 13 kJ/mol (12%), and misses the marks that were set beforehand."], "members": [{"member": "Mo(cod)(CO)4 (Z = cod, 1,5-cyclooctadiene)", "note": "It's within the check.", "ωB97M-V": 149.5, "PBE0-D3(BJ)": 161.0, "r²SCAN-D4": 159.3, "ωB97M(2)": 159.3, "CCSD(T)": 150.9}, {"member": "Mo(C4H6)(CO)4 (Z = C4H6, butadiene)", "note": "It's within the check.", "ωB97M-V": 125.1, "PBE0-D3(BJ)": 141.0, "r²SCAN-D4": 140.9, "ωB97M(2)": 135.4, "CCSD(T)": 127.4}, {"member": "Mo(CO)5 (Z = CO, carbonyl)", "note": "It's within the check.", "ωB97M-V": 146.6, "PBE0-D3(BJ)": 164.5, "r²SCAN-D4": 167.2, "ωB97M(2)": 157.4, "CCSD(T)": 149.6}], "agreement": {"margin": 4.0, "all methods": {"on_each_member's_sign": {"agree": 3, "disagree": 0}, "on_each_pair's_order": {"agree": 2, "disagree": 0, "too_close_to_tell": 1}}, "PBE0-D3(BJ) against ωB97M-V": {"on_each_member's_sign": {"agree": 3, "disagree": 0}, "on_each_pair's_order": {"agree": 2, "disagree": 0, "too_close_to_tell": 1}, "mean_difference": 15.1, "mean_absolute_difference_as_percent_of_the_mean_size": 10.8, "mean_absolute_difference_in_changes_between_members_as_percent_of_their_mean_size": 26.2}, "r²SCAN-D4 against ωB97M-V": {"on_each_member's_sign": {"agree": 3, "disagree": 0}, "on_each_pair's_order": {"agree": 2, "disagree": 0, "too_close_to_tell": 1}, "mean_difference": 15.4, "mean_absolute_difference_as_percent_of_the_mean_size": 11.0, "mean_absolute_difference_in_changes_between_members_as_percent_of_their_mean_size": 44.3}, "ωB97M(2) against ωB97M-V": {"on_each_member's_sign": {"agree": 3, "disagree": 0}, "on_each_pair's_order": {"agree": 2, "disagree": 0, "too_close_to_tell": 1}, "mean_difference": 10.3, "mean_absolute_difference_as_percent_of_the_mean_size": 7.3, "mean_absolute_difference_in_changes_between_members_as_percent_of_their_mean_size": 4.1}, "CCSD(T) against ωB97M-V": {"on_each_member's_sign": {"agree": 3, "disagree": 0}, "on_each_pair's_order": {"agree": 2, "disagree": 0, "too_close_to_tell": 1}, "mean_difference": 2.23, "mean_absolute_difference_as_percent_of_the_mean_size": 1.6, "mean_absolute_difference_in_changes_between_members_as_percent_of_their_mean_size": 6.6}}}, {"quantity": "the length of the bond that breaks, in Å", "methods_and_checks": ["Relaxed in PBE0-D3(BJ), in the DFT code. On 33 measured gas-phase bond lengths, PBE0-D3(BJ) is off by a mean of 0.009 Å (0.5%), and passes the marks that were set beforehand."], "members": [{"member": "Mo(cod)(CO)4 (Z = cod, 1,5-cyclooctadiene)", "PBE0-D3(BJ)": 2.032}, {"member": "Mo(C4H6)(CO)4 (Z = C4H6, butadiene)", "PBE0-D3(BJ)": 2.048}, {"member": "Mo(CO)5 (Z = CO, carbonyl)", "PBE0-D3(BJ)": 2.046}]}]}